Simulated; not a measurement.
{"formula": "K2ZnSnSe4", "space_group": "I-42m", "property": "electric field gradients and quadrupole couplings", "method": {"name": "r²SCAN+rVV10", "program": "dft", "known_error": "In our tests on 74 crystals, 83 quadrupole couplings of various elements lay typically 10% from the measured ones, and within 25% four times in five, though small ones can be far off."}, "notes": ["The gradients are for atoms at rest. Vzz is the tensor's principal value of largest size. A coupling is the size of eQVzz/h, for the isotope's tabulated quadrupole moment Q (Stone, IAEA, INDC(NDS)-0833, 2021).", "Spin–orbit coupling is left out, which can move the gradients at and beside Sn. In our tests it moved some heavy elements' by next to nothing, and Bi's in Bi₂Se₃ by over half.", "The remaining notes are on the crystal's structure and ground state.", "The gap in r²SCAN+rVV10 is typically 20 to 30% too narrow, by our tests."], "values": {"sites": {"K": {"Vzz_1e21_V_per_m2": 2.17, "asymmetry": 0.13, "isotope": "39K", "quadrupole_coupling_size_MHz": 3.17, "highest_NQR_line_MHz": 1.59}, "Zn": {"Vzz_1e21_V_per_m2": -1.43, "asymmetry": 0.0, "Vzz_axis": "along c", "isotope": "67Zn", "quadrupole_coupling_size_MHz": 4.23, "highest_NQR_line_MHz": 1.27}, "Sn": {"Vzz_1e21_V_per_m2": -3.65, "asymmetry": 0.0}, "Se": {"Vzz_1e21_V_per_m2": 28.9, "asymmetry": 0.62}}}, "structure": {"cell": {"a": 8.002, "c": 6.669}, "sites": [["K", "4c", 0, 0.5, 0], ["Zn", "2a", 0, 0, 0], ["Sn", "2b", 0, 0, 0.5], ["Se", "8i", 0.168, 0.168, 0.246]], "relaxed_in": "r²SCAN+rVV10", "starting_structure": "a calculated one, made by putting other elements into a structure from the Materials Project or the Crystallography Open Database and relaxing it with the learned potential PET-OMat"}, "ground_state": {"method": "r²SCAN+rVV10", "program": "dft", "energy_above_hull_meV_per_atom": 0, "magnetic_order": "none"}, "run_times": {"this_property": ["r²SCAN+rVV10 single point with electric field gradients (8 atoms, 192 k-points): 37 s on 4 vCPUs (Intel Xeon)."]}}